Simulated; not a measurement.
{"formula": "C11H8F7N2O3PS", "space_group": "Pc", "property": "relaxed structure and formation energy", "method": {"name": "r²SCAN+rVV10", "program": "dft", "known_error": "On molecular and organic crystals with hydrogen in our tests, none with a Hubbard U, it put 14 formation energies 0.1 eV per atom below their measured enthalpies, and made volumes 5% too small, on average. Its competing phases and elements may have used any of our builds. Put on one zero, their energies agreed within 0.13 meV per atom in nine of ten, but about one magnetic run in fifty ended in another state."}, "notes": ["The hull is built from a list of measured and predicted phases of these elements, in the same method. Most of those were relaxed by a learned potential and then loosely by DFT, which in a few left the potential's cell as it was.", "The formation energy leaves out zero-point energy, which matters with so much hydrogen.", "The cohesive energy is relative to free atoms, and not to free molecules.", "An organic compound can lie far above the hull and still keep, since its bonds change only over high barriers.", "The groups are judged by their atoms' distances, and leave out bonds to metals.", "A label such as C1 counts that element's sites, in the structure's order.", "Our list of phases has no other structure of this formula, so none was compared.", "In a crystal of molecules, the gap in r²SCAN+rVV10 was typically 35 to 45% narrower than by G₀W₀ in our tests."], "values": {"formation_energy_eV_per_atom": -0.803, "energy_above_hull_meV_per_atom": 275, "cohesive_energy_eV_per_atom": 4.88, "band_gap_eV": 2.91, "gap_is_direct": true, "least_direct_gap_eV": 2.91, "density_g_per_cm3": 2.02, "volume_Å3_per_atom": 10.27, "magnetic_order": "none", "covalent_groups_of_non_metals_per_formula_unit": {"C10H8F4N2P": 1, "CF3O3S": 1}, "dimensions_of_bonding": 0, "is_polar": true, "nearest_neighbours_Å": {"C–H": 1.08, "C–F": 1.33, "C–N": 1.34, "O–S": 1.45, "P–F": 1.59}, "neighbours": {"C1, C4, C6, C7, C9 and C11": "1 H at 1.08 Å and 2 C at 1.37 to 1.39 Å (C–C–C 117 to 120°)", "C2": "2 N at 1.34 and 1.42 Å and 1 C at 1.38 Å", "C3": "1 N at 1.36 Å, 1 C at 1.37 Å (N–C–C 119°) and 1 P at 1.85 Å", "C5 and C10": "1 H at 1.08 Å, 1 N at 1.34 to 1.36 Å and 1 C at 1.37 to 1.38 Å (N–C–C 119 to 120°)", "C8": "3 F (1 at 1.33 and 2 at 1.34 Å) and 1 S at 1.84 Å", "H1, H2, H3, H4, H5, H6, H7 and H8": "1 C at 1.08 Å", "P": "4 F at 1.59 to 1.63 Å, 1 C at 1.85 Å and 1 N at 1.90 Å", "O1, O2 and O3": "1 S at 1.45 to 1.46 Å", "N1": "3 C (2 at 1.36 and 1 at 1.42 Å)", "N2": "2 C at 1.34 Å (120° apart) and 1 P at 1.90 Å", "S": "3 O (2 at 1.45 and 1 at 1.46 Å) and 1 C at 1.84 Å", "F1, F5, F6 and F7": "1 P at 1.59 to 1.63 Å", "F2, F3 and F4": "1 C at 1.33 to 1.34 Å"}, "lowest_mixture_of_other_formulas": [{"formula": "PNH3F5", "space_group": "P2_1/c", "share_of_atoms": 0.303, "formation_energy_eV_per_atom": -1.989, "structure_is_from": "the Materials Project"}, {"formula": "C", "share_of_atoms": 0.288}, {"formula": "NH4HF2", "space_group": "Pmna", "share_of_atoms": 0.242, "formation_energy_eV_per_atom": -1.183, "structure_is_from": "the Materials Project"}, {"formula": "CO2", "space_group": "Pa-3", "share_of_atoms": 0.136, "formation_energy_eV_per_atom": -1.384, "structure_is_from": "the Materials Project"}, {"formula": "S", "share_of_atoms": 0.03}], "energy_above_that_mixture_meV_per_atom": 275}, "structure": {"cell": {"a": 8.552, "b": 7.713, "c": 11.219, "beta": 113.69}, "sites": [["C", "2a", 0, 0.0118, 0], ["C", "2a", 0.0019, 0.1647, 0.9369], ["C", "2a", 0.0915, 0.4448, 0.9126], ["C", "2a", 0.1996, 0.4156, 0.4557], ["C", "2a", 0.2367, 0.3017, 0.1156], ["C", "2a", 0.3309, 0.4196, 0.5792], ["C", "2a", 0.3477, 0.4389, 0.1601], ["C", "2a", 0.5096, 0.1809, 0.9121], ["C", "2a", 0.7831, 0.0871, 0.2976], ["C", "2a", 0.7919, 0.0701, 0.7418], ["C", "2a", 0.8859, 0.1152, 0.4278], ["H", "2a", 0.0836, -0.0096, 0.101], ["H", "2a", 0.1827, 0.3062, 0.3915], ["H", "2a", 0.2437, 0.1875, 0.1733], ["H", "2a", 0.4187, 0.3119, 0.6101], ["H", "2a", 0.447, 0.4313, 0.2574], ["H", "2a", 0.6935, 0.1838, 0.2398], ["H", "2a", 0.7117, 0.1028, 0.6422], ["H", "2a", 0.8775, 0.2361, 0.4738], ["P", "2a", 0.9151, 0.42, 0.7508], ["O", "2a", 0.2273, -0.0022, 0.3167], ["O", "2a", 0.3924, -0.0012, 0.5525], ["O", "2a", 0.4979, 0.1562, 0.4101], ["N", "2a", 0.1133, 0.3071, 0.9931], ["N", "2a", 0.8985, 0.1943, 0.8126], ["S", "2a", 0.3939, 0.0156, 0.424], ["F", "2a", 0.0455, 0.341, 0.6924], ["F", "2a", 0.4284, 0.3247, 0.9225], ["F", "2a", 0.5242, 0.1869, 0.7982], ["F", "2a", 0.6674, 0.1845, 0.0069], ["F", "2a", 0.7584, 0.3774, 0.6175], ["F", "2a", 0.7817, 0.486, 0.8117], ["F", "2a", 0.9377, 0.3888, 0.2056]], "relaxed_in": "r²SCAN+rVV10", "before_relaxation": {"source": "a measured one from the Crystallography Open Database", "space_group": "Pc", "cell": {"a": 8.731, "b": 7.866, "c": 11.456, "beta": 114.92}, "sites": [["C", "2a", 0, 0.019, 0], ["C", "2a", 0.0002, 0.1682, 0.9378], ["C", "2a", 0.089, 0.4418, 0.9156], ["C", "2a", 0.1953, 0.4214, 0.4579], ["C", "2a", 0.2369, 0.3022, 0.1172], ["C", "2a", 0.3249, 0.4224, 0.5805], ["C", "2a", 0.3452, 0.4385, 0.1615], ["C", "2a", 0.4982, 0.1742, 0.9116], ["C", "2a", 0.7803, 0.0794, 0.3013], ["C", "2a", 0.7864, 0.0751, 0.7444], ["C", "2a", 0.8861, 0.1061, 0.4296], ["H", "2a", 0.0748, 0.002, 0.0878], ["H", "2a", 0.18, 0.3261, 0.4032], ["H", "2a", 0.2485, 0.2064, 0.1708], ["H", "2a", 0.4, 0.3285, 0.6095], ["H", "2a", 0.4329, 0.4379, 0.2463], ["H", "2a", 0.7042, 0.1657, 0.2526], ["H", "2a", 0.7141, 0.0946, 0.6564], ["H", "2a", 0.8809, 0.2103, 0.4697], ["P", "2a", 0.9107, 0.4173, 0.7533], ["O", "2a", 0.2213, 0.0024, 0.3156], ["O", "2a", 0.3865, 0.0018, 0.548], ["O", "2a", 0.4888, 0.1535, 0.41], ["N", "2a", 0.1122, 0.3073, 0.9946], ["N", "2a", 0.895, 0.1976, 0.814], ["S", "2a", 0.3862, 0.0174, 0.4222], ["F", "2a", 0.0388, 0.3427, 0.6982], ["F", "2a", 0.419, 0.3142, 0.9214], ["F", "2a", 0.51, 0.1808, 0.7996], ["F", "2a", 0.6548, 0.1772, 0.0041], ["F", "2a", 0.7562, 0.3802, 0.6215], ["F", "2a", 0.7825, 0.4843, 0.8146], ["F", "2a", 0.9344, 0.3957, 0.2122]]}}, "measured": ["Measured at 100 K: a = 8.731 Å, b = 7.866 Å, c = 11.456 Å and β = 114.92° (Schoemaker et al., The Journal of organic chemistry, 2020; COD 4038367). The relaxed volume is 5.0% smaller. In the measured cell, the relaxed fractional coordinates put every atom but H within 0.10 Å of its measured place, and every H within 0.24 Å. A measured place of H is often rough, above all where it was found with X-rays, which hardly see H and put it too near the atom that it is bonded to."], "notes_on_the_results": {"notes": ["DFT reaches this structure both by itself and after a learned potential has taken the relaxation's first steps. No distortion of lower symmetry was looked for, except any that an order of spins or orbitals brings, so the crystal may be unstable against one.", "Its volume ends 5% smaller than in the measured structure from which it began. The calculation leaves out thermal and zero-point expansion.", "The strongest bonds, judged by their lengths, form separate C₁₀H₈PN₂F₄ and CF₃SO₃ groups, and the shortest contact between those is H–F at 2.16 Å. Between atoms other than H it is C–F at 2.76 Å.", "The formation energy is relative to graphite, H₂ molecules, black P (measured enthalpies usually start from red P or else from white P, which lies higher), O₂ molecules, N₂ molecules, orthorhombic S₈ and F₂ molecules.", "No moments survive from a start with parallel spins.", "The band gap is direct, at the zone-boundary point k = (0, 0.5, 0). Here k is in the reciprocal axes of the conventional cell."]}, "run_times": {"relaxation_and_ground_state": ["The learned potential PET-MAD, first guess at the structure, which DFT may not use (66 atoms): 45 s on 4 vCPUs (AMD EPYC).", "r²SCAN+rVV10 single point, 2 runs (66 atoms, 18 k-points, spin-polarised): 18 to 46 s each on 16 vCPUs.", "r²SCAN+rVV10 relaxation, 4 runs (66 atoms): from 20 s (12 k-points, 8 steps) to 72 s (18 k-points, 13 steps) on 16 vCPUs, summing to 2.9 min.", "r²SCAN+rVV10 single point with band energies, 2 runs (66 atoms, 18 k-points): 29 s (bands at 46 k-points) and 39 s (bands at 5 k-points) on 16 vCPUs.", "Together these used 85 vCPU-minutes."]}}